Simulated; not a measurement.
{"formula": "Ho3Tm5N8", "space_group": "R-3m", "property": "effective masses", "method": {"name": "r²SCAN without spin–orbit coupling or phonons, as the bare bands' conductivity masses, averaged over each edge's carriers at 300 K", "program": "Our DFT code and BoltzTraP2 26.3.1"}, "notes": ["A carrier's mass is the harmonic mean over directions.", "The distance to the next band is the least at one k-point, among the states within 0.1 eV of the edge.", "Real 4f levels, which are left out, can lie within the gap, and then take the place of a band edge.", "The remaining notes are on the crystal's structure and ground state.", "Ho and Tm are calculated as trivalent, with their 4f electrons held in the core, so those moments and levels are left out. Their PAW files are pslibrary's, regenerated with an added f projector that was set by agreement with VASP.", "Tm's empty 4f level may really lie below the conduction band, and narrow the gap."], "caution": "Some of these results are doubtful; see the notes after them.", "structure": {"cell": {"a": 6.801, "c": 16.66}, "sites": [["Ho", "9d", 0.5, 0, 0.5], ["Tm", "3a", 0, 0, 0], ["Tm", "3b", 0, 0, 0.5], ["Tm", "9e", 0.5, 0, 0], ["N", "6c", 0, 0, 0.251], ["N", "18h", 0.166, 0.834, 0.584]], "relaxed_in": "r²SCAN", "starting_structure": "a calculated one from the Alexandria database"}, "values": {"electron_mass_mₑ": 0.2, "electron_density_of_states_mass_mₑ": 0.56, "effective_density_of_conduction_states_at_300_K_per_cm3": 1e+19, "conduction_bottom_at": "Γ", "distance_to_the_next_conduction_band_eV": 0.0, "hole_mass_mₑ": 0.47, "hole_masses_by_direction_mₑ": {"in the ab plane": 0.47, "along c": 0.48}, "hole_density_of_states_mass_mₑ": 1.2, "effective_density_of_valence_states_at_300_K_per_cm3": 3.1e+19, "valence_top_at": "Γ", "distance_to_the_next_valence_band_eV": 0.0}, "ground_state": {"method": "r²SCAN", "program": "our DFT code", "energy_above_hull_meV_per_atom": 4, "magnetic_order_without_4f_moments": "none"}, "notes_on_the_results": {"notes": ["Three bands meet at the conduction bottom, to within 5 meV.", "Three bands meet at the valence top, to within 5 meV.", "The gap of these bands, 0.47 eV, is well under HSE06's, 0.96, so a light band's mass is probably too light.", "The remaining notes are on the crystal's structure and ground state.", "In r²SCAN, a gap as narrow as this crystal's is often half the real one, or less."], "on_the_method": {"known_error": "These bands' gap is far from HSE06's, which our tests don't cover, and a light band's mass can then be off by a factor of two or more."}}, "run_times": {"this_property": ["Our DFT code, r²SCAN single point with band energies (16 atoms, 5×5×5 k-mesh, bands at 32 k-points): 30 s on 4 vCPUs (Intel Xeon).", "Our DFT code, r²SCAN single point with band energies, 5 runs (16 atoms, 5×5×5 k-mesh): from 9 s (bands at 110 k-points) to 18 s (bands at 320 k-points) on 16 vCPUs (Intel Xeon), summing to 65 s.", "BoltzTraP2, band interpolation and Boltzmann transport (16 atoms, 12 bands, 598 irreducible k-points): 17 s on 4 vCPUs (AMD EPYC).", "Together these used 20 vCPU-minutes."]}}